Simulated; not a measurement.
{"formula": "AgIr2O6", "space_group": "P-31m", "property": "electric field gradients and quadrupole couplings", "method": {"name": "r²SCAN", "program": "dft", "known_error": "These runs use the DFT code's usual PAW data, as the ground state did."}, "notes": ["The gradients are for atoms at rest. Vzz is the tensor's principal value of largest size. A coupling is the size of eQVzz/h, for the isotope's tabulated quadrupole moment Q (Stone, IAEA, INDC(NDS)-0833, 2021).", "Spin–orbit coupling is left out, which can move the gradients at and beside Ir. In our tests it moved some heavy elements' by next to nothing, and Bi's in Bi₂Se₃ by over half.", "The gradient at Ir depends on how its open d shell is filled, which spin–orbit coupling, left out here, can change. In our tests on four salts of Fe with nearly degenerate d orbitals, the splittings were mostly 1.6 to 3 times too large.", "The remaining notes are on the crystal's structure and ground state.", "Without a U, r²SCAN can turn an insulating oxide or halide with moments into a metal.", "The magnetic orders were compared without spin–orbit coupling, which is strong on Ir, and can change which is lowest.", "r²SCAN can give a metal moments that are too large, or that the real one lacks, and can choose the wrong order."], "caution": "Some of these results are doubtful; see the notes after them.", "values": {"sites": {"Ag": {"Vzz_1e21_V_per_m2": 3.98, "asymmetry": 0.09}, "Ir": {"Vzz_1e21_V_per_m2": -4.27, "asymmetry": 0.92, "Vzz_axis": "at right angles to c", "isotope": "191Ir", "quadrupole_coupling_size_MHz": 84.3, "highest_NQR_line_MHz": 47.7}, "O": {"Vzz_1e21_V_per_m2": -7.4, "asymmetry": 0.15, "isotope": "17O", "quadrupole_coupling_size_MHz": 4.58, "highest_NQR_line_MHz": 1.37}}}, "structure": {"cell": {"a": 5.226, "c": 4.605}, "sites": [["Ag", "1a", 0, 0, 0], ["Ir", "2d", "1/3", "2/3", 0.5], ["O", "6k", 0.3734, 0, 0.2745]], "relaxed_in": "r²SCAN", "starting_structure": "a calculated one from the Alexandria database"}, "ground_state": {"method": "r²SCAN", "program": "dft", "energy_above_hull_meV_per_atom": 54, "magnetic_order": "antiferromagnetic"}, "notes_on_the_results": {"notes": ["By Löwdin's projections in the DFT code, Ir's d orbitals hold 6.78 electrons, and dxy + dx²−y² − (dxz + dyz)/2 − dz² is 0.00, with z along the axis of Vzz. These counts move charge from anions to cations, so they compare only between sites with like neighbours, and to about 0.03 electron. A positive imbalance makes Vzz more positive, but uneven p orbitals, which aren't counted, often outweigh it.", "The gradient at Ir is less sure than the known error says.", "At Ag and O, a coarser mesh of k-points may change the gradient by up to a quarter, or by 0.04 × 10²¹ V/m² where it is small.", "The gradients are those of the magnetic state, whose order, uneven filling of the orbitals or slight distortion can give a site a gradient or an asymmetry that the structure's symmetry forbids. Where it makes a site's atoms differ, the largest is given. Vzz runs from −7.40 to −6.45 at O. An NQR line leaves out the hyperfine field of that order, which would split it.", "Where the asymmetry is near 1, Vzz's sign and axis say little.", "The remaining notes are on the crystal's structure and ground state.", "In its magnetic order, a distortion strains the crystal by up to 1.2% and shifts atoms by up to 0.01 Å, which is averaged out in the structure that is given."]}, "run_times": {"this_property": ["r²SCAN single point with electric field gradients (18 atoms, 840 k-points, spin-polarised): 68 s on 16 vCPUs (Intel Xeon).", "r²SCAN single point with electric field gradients on a coarser k-mesh as a check (18 atoms, 392 k-points, spin-polarised): 68 s on 16 vCPUs (Intel Xeon).", "r²SCAN single point (18 atoms, 550 k-points, spin-polarised): 80 s on 16 vCPUs (AMD EPYC).", "Together these used 58 vCPU-minutes."]}}